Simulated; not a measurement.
{"formula": "Rb2Hg3Br8", "space_group": "C2/m", "property": "orbital make-up of the electronic states", "method": {"name": "r²SCAN+rVV10, with Löwdin's projections of the states", "program": "our DFT code", "known_error": "In our tests on 61 crystals, our DFT code and VASP agreed within 0.05 eV on a centre and 1 point on a share nine times in ten, but another choice of orbitals often changes a share by 10 to 60% of itself, and typically moves a centre by 0.1 eV, or by 0.3 for an early metal's d and 0.7 for a metal's p."}, "notes": ["Our DFT code projects the states on free atoms' orbitals, made orthogonal by Löwdin's method, and our own script averages over energy, so counts and shares are approximate.", "A shell's centre is the mean energy of the middle 80% of its filled states, over all its element's atoms, and its marks are the means around their 10% and 90% points. Its count includes its share of the bonds, so a formally empty shell has one too.", "Energies are from the valence-band top, and states are counted down to −17 eV. A shell may have gaps between its marks, so its centre is a mean and needn't be a level. Weight in a distant band can pull a mark far out, and the centre too.", "The shares of the highest filled and the lowest empty state are means over any states that are degenerate with them. Those within 0.3 eV can differ, since a flatter band nearby can outweigh that state.", "These states are calculated without spin–orbit coupling, which would split Br 4p, Hg 5d and Rb 4p.", "The remaining notes are on the crystal's structure and ground state.", "The gap of a halide in r²SCAN+rVV10 is typically 25 to 35% too narrow, by our tests."], "caution": "Some of these results are doubtful; see the notes after them.", "values": {"filled_shells": {"Rb 4p": {"electrons_per_atom": 6.0, "centre_eV": -9.22, "lower_mark_eV": -9.3, "upper_mark_eV": -9.2}, "Hg 5d": {"electrons_per_atom": 9.9, "centre_eV": -5.48, "lower_mark_eV": -6.0, "upper_mark_eV": -4.3}, "Br 4p": {"electrons_per_atom": 5.6, "centre_eV": -1.2, "lower_mark_eV": -3.5, "upper_mark_eV": -0.3}}, "shares_within_0.3_eV_of_the_valence_band_top_percent": {"Br 4p": 93, "Hg 5d": 6, "the rest": 2}, "shares_within_0.3_eV_of_the_conduction_band_bottom_percent": {"Br 4p": 33, "Hg 5d": 2, "the rest": 65}, "shares_of_the_highest_filled_state_percent": {"Br 4p": 94, "Hg 5d": 5, "the rest": 1}, "shares_of_the_lowest_empty_state_percent": {"Br 4p": 29, "Hg 5d": 2, "the rest": 69}}, "structure": {"cell": {"a": 15.459, "b": 10.814, "c": 5.91, "beta": 107.62}, "sites": [["Rb", "4i", 0.2684, 0, 1.0068], ["Hg", "2a", 0, 0, 0], ["Hg", "4h", 0, 0.3106, 0.5], ["Br", "4i", 0.1213, 0, 0.3845], ["Br", "4i", 0.3949, 0, 0.6124], ["Br", "8j", 0.1077, 0.2339, 0.8902]], "relaxed_in": "r²SCAN+rVV10", "starting_structure": "a calculated one from the Open Quantum Materials Database"}, "ground_state": {"method": "r²SCAN+rVV10", "program": "our DFT code", "energy_above_hull_meV_per_atom": 41, "magnetic_order": "none"}, "notes_on_the_results": {"notes": ["The highest energy at which Rb 4p holds most of the states is −9.16 eV, and the next band begins 2.85 eV above that.", "The rest of the states lies in shells that aren't named, such as most elements' outer s, or in no orbital, as between the atoms. At the conduction-band bottom it is so large that the named shells are a poor description. Most metals' empty p shells aren't projected on, so their neighbours' counts and shares take in part of that weight.", "The remaining notes are on the crystal's structure and ground state.", "The crystal's relaxation moved far from the starting structure."]}, "run_times": {"this_property": ["Our DFT code, r²SCAN+rVV10 single point with density of states (13 atoms, 45 k-points, 490-point k-mesh for the density of states): 88 s on 16 vCPUs (Intel Xeon)."]}}